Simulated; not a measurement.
{"formula": "C6H10Cl6N4Sn", "space_group": "P2_1/c", "property": "spin–orbit splittings at the band edges", "method": {"name": "r²SCAN with spin–orbit coupling", "program": "dft", "known_error": "In our tests on 11 semiconductors with no atom heavier than tellurium, r²SCAN's split-off energies were typically 5% under the measured ones (in Carrier and Wei, arXiv:cond-mat/0403409), while its gaps are usually too narrow, and its spin splittings have had only one test against measurement (Sakano et al., arXiv:1205.3005)."}, "notes": ["The bands, and so the gap, were made self-consistent with spin–orbit coupling, with no atom moved.", "The crystal has an inversion, which with time reversal keeps every level twofold, so no band's spins are split.", "The remaining notes are on the crystal's structure and ground state.", "In a crystal of molecules, the gap in r²SCAN+rVV10 was typically 35 to 45% narrower than by G₀W₀ in our tests."], "values": {"r²SCAN_gap_without_the_coupling_eV": 3.15, "r²SCAN_gap_with_the_coupling_eV": 3.16, "valence_top_at": "Γ", "conduction_bottom_at": "Γ", "valence_spin_splitting_meV": 0, "valence_spin_splitting_coefficient_α_eV_Å": 0, "conduction_spin_splitting_meV": 0, "conduction_spin_splitting_coefficient_α_eV_Å": 0}, "structure": {"cell": {"a": 7.445, "b": 8.025, "c": 12.134, "beta": 98}, "sites": [["Sn", "2a", 0, 0, 0], ["C", "4e", 0.3768, 0.1611, 0.352], ["C", "4e", 0.4152, 0.6119, 0.8645], ["C", "4e", 0.4178, 0.04, 0.6258], ["N", "4e", 0.2914, 0.0158, 0.3514], ["N", "4e", 0.4463, 0.6291, 0.1342], ["H", "4e", 0.1544, 0.0034, 0.3362], ["H", "4e", 0.2838, 0.0933, 0.6118], ["H", "4e", 0.3137, 0.2175, 0.844], ["H", "4e", 0.3479, 0.718, 0.1238], ["H", "4e", 0.3739, 0.7404, 0.867], ["Cl", "4e", 0.0262, 0.699, 0.0213], ["Cl", "4e", 0.0973, 0.526, 0.3137], ["Cl", "4e", 0.3181, 0.0268, 0.0807]], "relaxed_in": "r²SCAN+rVV10", "starting_structure": "a measured one from the Crystallography Open Database"}, "ground_state": {"method": "r²SCAN+rVV10", "program": "dft", "energy_above_hull_meV_per_atom": 141, "magnetic_order": "none"}, "notes_on_the_results": {"notes": ["Without the coupling, neither edge is a threefold level that lies clear of the other bands, so no split-off energy is given."]}, "run_times": {"this_property": ["r²SCAN single point, 2 runs (54 atoms): 6 s (12 k-points) and 11 s (60 k-points) on 16 vCPUs (AMD EPYC).", "r²SCAN single point with band energies, 2 runs (54 atoms, 12 k-points): 9 s (bands at 5 k-points) and 17 s (bands at 44 k-points) on 16 vCPUs (AMD EPYC).", "r²SCAN+SOC single point with band energies (54 atoms, 12 k-points, with a search for the band edges over many further k-points): 53 s on 16 vCPUs (Intel Xeon).", "Together these used 26 vCPU-minutes."]}}